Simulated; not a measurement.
{"formula": "ZnS", "space_group": "P6_3mc", "property": "the elastic constants, and the bulk, shear and Young's moduli, in HSE06", "method": {"name": "small strains in HSE06, starting from the crystal as relaxed in HSE06", "program": "dft", "run_in": "HSE06", "as_run": ["The DFT code strained the relaxed crystal in HSE06. Its stresses are corrected for a coarse k-mesh by runs of r²SCAN."], "in_general": "The crystal is relaxed in HSE06, with D3 dispersion if its ground state is in HSE06+D3 or has layers, chains or molecules, and strained slightly along each independent direction, in its magnetic order. Each cell's atoms are relaxed on a coarse k-mesh, and r²SCAN's change of stress on a fine one corrects for that, except in magnetic, correlated or nearly gapless insulators. The moduli are Hill's means at 0 K. The DFT code relaxes the crystal and each strained cell's atoms, and gives the stresses. Our own scripts combine them and fit the constants."}, "notes": ["The DFT code strained the relaxed crystal in HSE06. Its stresses are corrected for a coarse k-mesh by runs of r²SCAN."], "values": {"bulk_modulus_in_HSE06_in_GPa": 75, "shear_modulus_in_HSE06_in_GPa": 34, "Young's_modulus_in_HSE06_in_GPa": 89}, "structure": {"cell": {"a": 3.835, "c": 6.276}, "sites": [["Zn", "2b", "1/3", "2/3", 0], ["S", "2b", "1/3", "2/3", 0.3749]], "relaxed_in": "HSE06", "starting_structure": "a measured one from the Crystallography Open Database"}, "notes_on_the_results": {"notes": ["Elastic constants in GPa (atoms relaxed under strains of about 1%, x along a and y in the plane of a and b): C₁₁ = 123, C₁₂ = 55.6, C₁₃ = 43.3, C₃₃ = 143, C₄₄ = 29.1.", "A polycrystal, by Hill's mean: bulk modulus 74.7 GPa, shear modulus 34.1 GPa, Young's modulus 88.8 GPa, Poisson's ratio 0.30.", "Held at the hybrid's lattice and not its own, and with its atoms relaxed, r²SCAN gives a bulk modulus of 71.7 GPa and a shear modulus of 35.2 GPa."]}, "run_times": {"this_calculation": ["r²SCAN relaxation in a fixed cell for the elastic constants, 5 runs (4 atoms, 320 k-points): from 9 s to 2.0 min (both of those: 3 steps) on 4 vCPUs (Intel Xeon), summing to 4.0 min.", "HSE06 relaxation in a fixed cell for the elastic constants, 4 runs (4 atoms, 75 k-points): from 5 s (1 step) to 21 s (3 steps) on 16 vCPUs (Intel Xeon), summing to 55 s.", "r²SCAN single point for the elastic constants, 8 runs (4 atoms): from 3 s (75 k-points) to 12 s (320 k-points) on 4 vCPUs (Intel Xeon), summing to 56 s.", "Together these used 35 vCPU-minutes."]}}